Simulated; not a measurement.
{"material": "CaGe on GaN(000-1)", "family": "contacts to nitride semiconductors", "design": {"semiconductor": "GaN", "face": "(000-1)", "contact": "CaGe"}, "name": "CaGe on GaN(000-1)", "semiconductor": "GaN", "semiconductor_face": "(000-1)", "contact": "CaGe", "contact_structure": "CrB type", "contact_space_group": "Cmcm", "spin": "none, so any magnetic order is left out", "terminating_element": null, "segregated_element": null, "method": "Periodic cells of alternating semiconductor and contact, each with two interfaces and its own orientation of the contact, which takes the strain. The learned potential PET-MAD chose each cell's endings and arrangement. Our DFT code then relaxed all but the semiconductor's middle in r²SCAN (PAW, 480 eV). A barrier joins r²SCAN's Fermi level to the bulk's HSE06 band edges through the electrostatic potential in that middle, with spin–orbit coupling in the valence edge. It is the named face's, and the interface energy is the mean of that face's and the opposite one's. The interface energy is against the bulk semiconductor and the strained contact, whose strain energy is the learned potential's, at the chemical potentials given, which are in the middle of any range that is left free, and against the pure element for any added atoms. That with no reservoir has each cell at the potentials that favour it least, of those that the two crystals allow. A relaxation has settled once its forces are under 0.12 eV/Å and the next step promises under 0.03 eV, or once they are under 0.35 eV/Å and two steps have gained under 0.03 eV.", "check_against_measurements": {"summary": "This method failed its comparison with measurements on such contacts. Against published electron barriers of 13 contacts on GaN and AlN, it was 1.16 eV off (root mean square), though studies of n-type and p-type layers differ by more than that among themselves. Within one study, the difference between two contacts was 1.00 eV off, which is worse than the 0.42 eV of predicting none. AlGaN₂, BN, most compounds and interface energies are unchecked. That comparison came before the search was made to favour stoichiometric faces, and a rerun of most of its cases was still worse than predicting none. The calculated gaps of GaN and AlN are 3.15 and 5.61 eV, against a measured 3.43 (Liu et al., MRS Proceedings) and 6.02 (Physical Review B 82, 075208, 2010). So these values are this method's, and aren't known to be a real contact's.", "properties": {}}, "notes": ["on this polar face the barrier is rough, as the potential's slope in the semiconductor's middle is followed in a straight line to the face", "every interface is clean and at 0 K; the search lets the outer 3 to 4 Å of each crystal mix, which for a reactive metal can take up most or all of the contact, as that may be only 11 Å thick", "the search is short and can miss the lowest arrangement, and the barriers have no image lowering or band bending", "the k-mesh is shifted to leave out the zone's centre, so states at a band's very edge aren't sampled; a negative barrier means that the Fermi level lies in the band, and its size is rough", "VASP supplied the band edges' small steps from the k-mesh to the true extrema, and the spin–orbit shift", "in choosing the cells, any more or less N than a stoichiometric face has was priced at whichever end of the semiconductor's range of chemical potentials favours it least", "the search could add or remove outer atoms, so the element that meets the contact needn't be the one that usually ends this face"], "electron_barrier_eV": 1.27, "hole_barrier_eV": 1.88, "hse06_band_gap_eV": 3.15, "interface_energy_J_per_m2": 1.41, "interface_energy_with_no_reservoir_J_per_m2": 1.76, "values_are": "means over the cells", "cells_without_a_result": 0, "barrier_standard_error_eV": 0.29, "barrier_standard_error_is": "from these cells' scatter", "chemical_potentials_against_the_elements_eV": {"Ga": -0.65, "N": -0.65, "Ca": -0.76, "Ge": -0.76}, "cells": [{"contact_face": "(001)", "contact_strains_percent": [2.4, -6.7], "area_angstrom2": 70.4, "formula": "Ca22Ga72Ge18N72", "electron_barrier_eV": 1.63, "hole_barrier_eV": 1.52, "interface_energy_J_per_m2": 1.28, "rough_electron_barrier_at_the_opposite_face_eV": 0.02, "depth_of_the_deepest_atom_whose_bonding_differs_from_the_bulks_angstrom": 5.2, "k_mesh": [4, 4, 1], "largest_force_eV_per_angstrom": 0.057, "relaxation_settled": true, "thickest_mixed_layer_angstrom": 0.0, "contact_atoms": 40, "contact_atoms_over_3.6_angstrom_from_the_semiconductors": 30, "structure_from_the_learned_potential": {"lattice_angstrom": [[6.377, 5.523, 0.0], [-6.377, 5.523, 0.0], [0.547, -4.63, 38.615]], "species": ["Ca", "Ge", "Ca", "Ca", "Ge", "Ge", "Ge", "Ge", "Ge", "Ca", "Ca", "Ca", "Ga", "Ga", "Ga", "Ga", "N", "N", "N", "N", "Ga", "N", "Ga", "Ga", "N", "N", "N", "Ga", "Ga", "Ga", "Ga", "N", "N", "N", "Ga", "N", "Ga", "Ga", "N", "N", "Ga", "Ga", "N", "N", "Ga", "Ga", "Ga", "Ga", "Ga", "Ga", "Ga", "Ga", "N", "N", "N", "N", "N", "N", "N", "N", "Ga", "Ga", "Ga", "Ga", "Ga", "Ga", "Ga", "Ga", "N", "N", "N", "N", "N", "N", "N", "N", "Ga", "Ga", "Ga", "Ga", "Ga", "Ga", "Ga", "Ga", "N", "N", "N", "N", "N", "N", "N", "N", "Ga", "Ga", "Ga", "Ga", "Ga", "Ga", "Ga", "Ga", "N", "N", "N", "N", "N", "N", "N", "N", "Ga", "Ga", "Ga", "Ga", "Ga", "Ga", "Ga", "Ga", "N", "N", "N", "N", "N", "N", "N", "N", "Ga", "Ga", "Ga", "Ga", "Ga", "Ga", "Ga", "Ga", "N", "N", "N", "N", "N", "N", "N", "N", "Ga", "Ga", "Ga", "Ga", "Ga", "Ga", "Ga", "Ga", "N", "N", "N", "N", "N", "N", "N", "N", "Ca", "Ca", "Ca", "Ca", "Ge", "Ge", "Ge", "Ca", "Ca", "Ca", "Ca", "Ca", "Ca", "Ge", "Ge", "Ge", "Ge", "Ge", "Ge", "Ca", "Ca", "Ca", "Ca", "Ca", "Ca", "Ge", "Ge", "Ge"], "cartesian_positions_angstrom": [[-0.012, 9.498, -15.554], [-0.008, 1.474, -15.69], [-1.994, 3.909, -15.369], [1.964, 3.911, -15.366], [-2.145, 7.125, -15.507], [2.119, 7.12, -15.504], [-2.192, 8.775, -13.493], [2.164, 8.769, -13.493], [-0.014, 3.774, -12.916], [4.384, 6.505, -13.461], [-4.396, 6.497, -13.462], [-0.014, 6.688, -13.459], [-1.676, 8.143, -11.027], [1.653, 8.145, -11.026], [-1.525, 2.782, -10.962], [1.498, 2.777, -10.957], [4.707, 6.337, -11.116], [-4.739, 6.334, -11.121], [-1.607, 6.338, -10.164], [1.579, 6.338, -10.166], [-0.015, -0.085, -10.607], [-0.013, 8.977, -10.431], [3.187, 5.415, -10.555], [-3.22, 5.42, -10.544], [3.154, 3.552, -10.162], [-3.182, 3.555, -10.16], [-0.014, 3.469, -9.921], [-0.014, 5.259, -10.77], [-0.016, 9.06, -8.419], [3.161, 3.552, -8.162], [-3.192, 3.564, -8.161], [-0.025, 11.014, -8.688], [3.198, 5.439, -7.541], [-3.23, 5.442, -7.535], [-0.009, 3.573, -8.039], [-0.013, 5.459, -7.503], [4.914, 6.302, -7.736], [-4.985, 6.276, -7.658], [1.547, 8.245, -7.561], [-1.574, 8.244, -7.56], [1.575, 6.386, -8.159], [-1.608, 6.384, -8.155], [1.595, 2.663, -7.432], [-1.623, 2.667, -7.439], [-3.162, 5.503, -5.499], [-1.568, 8.292, -5.559], [-1.613, 2.76, -5.466], [-0.002, 5.517, -5.528], [1.562, 8.29, -5.559], [0.01, 0.032, -5.532], [1.612, 2.767, -5.463], [3.165, 5.506, -5.501], [-4.741, 6.449, -4.849], [3.212, 3.678, -4.894], [-3.214, 3.671, -4.895], [-1.584, 6.448, -4.908], [-0.002, 9.219, -4.895], [4.753, 6.44, -4.864], [-0.004, 3.678, -4.885], [1.585, 6.447, -4.909], [-4.783, 6.443, -2.917], [3.188, 3.682, -2.917], [-3.188, 3.682, -2.917], [-1.594, 6.443, -2.917], [0.0, 9.204, -2.917], [4.783, 6.443, -2.917], [0.0, 3.682, -2.917], [1.594, 6.443, -2.917], [-3.188, 5.522, -2.277], [-1.594, 8.284, -2.277], [-1.594, 2.761, -2.277], [0.0, 5.522, -2.277], [1.594, 8.284, -2.277], [0.0, 0.0, -2.277], [1.594, 2.761, -2.277], [3.188, 5.522, -2.277], [-3.188, 5.522, -0.32], [-1.594, 8.284, -0.32], [-1.594, 2.761, -0.32], [0.0, 5.522, -0.32], [1.594, 8.284, -0.32], [0.0, 0.0, -0.32], [1.594, 2.761, -0.32], [3.188, 5.522, -0.32], [-4.783, 6.443, 0.32], [3.188, 3.682, 0.32], [-3.188, 3.682, 0.32], [-1.594, 6.443, 0.32], [0.0, 9.204, 0.32], [4.783, 6.443, 0.32], [0.0, 3.682, 0.32], [1.594, 6.443, 0.32], [-4.783, 6.443, 2.277], [3.188, 3.682, 2.277], [-3.188, 3.682, 2.277], [-1.594, 6.443, 2.277], [0.0, 9.204, 2.277], [4.783, 6.443, 2.277], [0.0, 3.682, 2.277], [1.594, 6.443, 2.277], [-3.188, 5.522, 2.917], [-1.594, 8.284, 2.917], [-1.594, 2.761, 2.917], [0.0, 5.522, 2.917], [1.594, 8.284, 2.917], [0.0, 0.0, 2.917], [1.594, 2.761, 2.917], [3.188, 5.522, 2.917], [-3.195, 5.522, 4.869], [-1.593, 8.285, 4.874], [-1.593, 2.766, 4.875], [0.008, 5.522, 4.87], [1.599, 8.284, 4.872], [0.002, 0.009, 4.868], [1.591, 2.761, 4.872], [3.188, 5.532, 4.869], [-4.784, 6.446, 5.522], [3.181, 3.691, 5.488], [-3.187, 3.683, 5.516], [-1.594, 6.43, 5.486], [0.008, 9.213, 5.488], [4.783, 6.448, 5.512], [-0.002, 3.683, 5.516], [1.596, 6.446, 5.522], [-1.594, 6.404, 7.43], [3.17, 3.705, 7.435], [0.019, 9.227, 7.435], [4.783, 6.437, 7.47], [0.003, 3.688, 7.474], [-3.191, 3.688, 7.474], [-4.798, 6.45, 7.489], [1.611, 6.45, 7.49], [-1.595, 8.268, 7.94], [1.593, 2.776, 8.101], [1.595, 8.299, 8.1], [-1.595, 2.762, 8.113], [6.362, 5.526, 8.128], [3.204, 5.526, 8.128], [0.006, 5.526, 8.115], [-3.195, 5.526, 8.115], [-1.594, 8.259, 9.816], [-1.594, 2.737, 10.04], [1.654, 2.805, 10.061], [1.537, 8.328, 10.06], [0.08, 5.57, 10.073], [-3.266, 5.57, 10.074], [3.232, 5.474, 10.123], [-0.04, 10.996, 10.122], [-0.087, 9.152, 10.665], [3.276, 3.63, 10.666], [1.644, 6.468, 10.717], [-4.831, 6.468, 10.718], [-1.594, 6.468, 10.732], [-0.004, 3.691, 10.813], [-3.183, 3.691, 10.814], [4.784, 6.49, 10.896], [-1.592, 4.708, 12.183], [-1.594, 8.322, 12.398], [2.858, 7.382, 12.418], [0.324, 1.857, 12.415], [-1.587, 2.695, 14.755], [0.532, 8.082, 14.768], [2.67, 2.566, 14.785], [0.664, 4.874, 14.941], [-3.84, 4.877, 14.933], [4.785, 4.895, 15.039], [0.538, 1.834, 16.872], [-1.589, 7.291, 16.84], [2.662, 7.354, 16.864], [0.523, 9.578, 16.93], [-1.588, 4.129, 16.902], [2.674, 4.059, 16.956], [0.532, 8.015, 18.98], [-1.59, 2.483, 18.977], [2.667, 2.475, 19.01], [0.537, 4.812, 19.002], [4.796, 4.808, 18.984], [-3.723, 4.813, 18.969], [0.532, 1.783, 21.06], [-1.609, 7.252, 21.041], [2.684, 7.26, 21.031], [0.537, 9.567, 21.028], [-1.632, 4.089, 21.044], [2.701, 4.086, 21.053]]}, "structure_relaxed_in_r2scan": {"lattice_angstrom": [[6.377, 5.523, 0.0], [-6.377, 5.523, 0.0], [0.539, -4.631, 38.536]], "species": ["Ca", "Ge", "Ca", "Ca", "Ge", "Ge", "Ge", "Ge", "Ge", "Ca", "Ca", "Ca", "Ga", "Ga", "Ga", "Ga", "N", "N", "N", "N", "Ga", "N", "Ga", "Ga", "N", "N", "N", "Ga", "Ga", "Ga", "Ga", "N", "N", "N", "Ga", "N", "Ga", "Ga", "N", "N", "Ga", "Ga", "N", "N", "Ga", "Ga", "Ga", "Ga", "Ga", "Ga", "Ga", "Ga", "N", "N", "N", "N", "N", "N", "N", "N", "Ga", "Ga", "Ga", "Ga", "Ga", "Ga", "Ga", "Ga", "N", "N", "N", "N", "N", "N", "N", "N", "Ga", "Ga", "Ga", "Ga", "Ga", "Ga", "Ga", "Ga", "N", "N", "N", "N", "N", "N", "N", "N", "Ga", "Ga", "Ga", "Ga", "Ga", "Ga", "Ga", "Ga", "N", "N", "N", "N", "N", "N", "N", "N", "Ga", "Ga", "Ga", "Ga", "Ga", "Ga", "Ga", "Ga", "N", "N", "N", "N", "N", "N", "N", "N", "Ga", "Ga", "Ga", "Ga", "Ga", "Ga", "Ga", "Ga", "N", "N", "N", "N", "N", "N", "N", "N", "Ga", "Ga", "Ga", "Ga", "Ga", "Ga", "Ga", "Ga", "N", "N", "N", "N", "N", "N", "N", "N", "Ca", "Ca", "Ca", "Ca", "Ge", "Ge", "Ge", "Ca", "Ca", "Ca", "Ca", "Ca", "Ca", "Ge", "Ge", "Ge", "Ge", "Ge", "Ge", "Ca", "Ca", "Ca", "Ca", "Ca", "Ca", "Ge", "Ge", "Ge"], "cartesian_positions_angstrom": [[-0.004, 9.448, -15.545], [-0.001, 1.432, -15.665], [-1.984, 3.881, -15.35], [1.973, 3.882, -15.348], [-2.152, 7.104, -15.492], [2.14, 7.1, -15.484], [-2.194, 8.755, -13.481], [2.182, 8.753, -13.479], [-0.006, 3.779, -12.894], [4.397, 6.442, -13.492], [-4.403, 6.44, -13.494], [-0.007, 6.688, -13.489], [-1.671, 8.127, -11.034], [1.665, 8.127, -11.035], [-1.511, 2.773, -10.992], [1.504, 2.772, -10.993], [4.712, 6.322, -11.15], [-4.718, 6.322, -11.152], [-1.604, 6.323, -10.156], [1.598, 6.323, -10.156], [-0.003, -0.107, -10.662], [-0.003, 8.951, -10.448], [3.203, 5.4, -10.571], [-3.209, 5.4, -10.57], [3.167, 3.541, -10.164], [-3.173, 3.541, -10.163], [-0.003, 3.463, -9.927], [-0.003, 5.261, -10.772], [-0.002, 9.07, -8.451], [3.175, 3.555, -8.171], [-3.178, 3.555, -8.171], [-0.002, 11.028, -8.753], [3.22, 5.439, -7.532], [-3.224, 5.44, -7.531], [-0.002, 3.573, -8.05], [-0.001, 5.463, -7.504], [4.976, 6.28, -7.699], [-4.979, 6.28, -7.701], [1.554, 8.246, -7.566], [-1.557, 8.246, -7.566], [1.596, 6.386, -8.164], [-1.599, 6.386, -8.164], [1.608, 2.666, -7.433], [-1.611, 2.666, -7.432], [-3.171, 5.507, -5.504], [-1.566, 8.295, -5.566], [-1.615, 2.759, -5.467], [-0.002, 5.517, -5.534], [1.563, 8.294, -5.565], [-0.002, 0.044, -5.542], [1.612, 2.759, -5.468], [3.168, 5.506, -5.504], [-4.74, 6.45, -4.838], [3.211, 3.677, -4.891], [-3.214, 3.677, -4.891], [-1.586, 6.45, -4.908], [-0.001, 9.219, -4.891], [4.737, 6.451, -4.837], [-0.001, 3.679, -4.882], [1.584, 6.449, -4.908], [-4.783, 6.443, -2.917], [3.188, 3.682, -2.917], [-3.188, 3.682, -2.917], [-1.594, 6.443, -2.917], [0.0, 9.204, -2.917], [4.783, 6.443, -2.917], [0.0, 3.682, -2.917], [1.594, 6.443, -2.917], [-3.188, 5.522, -2.277], [-1.594, 8.284, -2.277], [-1.594, 2.761, -2.277], [0.0, 5.522, -2.277], [1.594, 8.284, -2.277], [0.0, 0.0, -2.277], [1.594, 2.761, -2.277], [3.188, 5.522, -2.277], [-3.188, 5.522, -0.32], [-1.594, 8.284, -0.32], [-1.594, 2.761, -0.32], [0.0, 5.522, -0.32], [1.594, 8.284, -0.32], [0.0, 0.0, -0.32], [1.594, 2.761, -0.32], [3.188, 5.522, -0.32], [-4.783, 6.443, 0.32], [3.188, 3.682, 0.32], [-3.188, 3.682, 0.32], [-1.594, 6.443, 0.32], [0.0, 9.204, 0.32], [4.783, 6.443, 0.32], [0.0, 3.682, 0.32], [1.594, 6.443, 0.32], [-4.783, 6.443, 2.277], [3.188, 3.682, 2.277], [-3.188, 3.682, 2.277], [-1.594, 6.443, 2.277], [0.0, 9.204, 2.277], [4.783, 6.443, 2.277], [0.0, 3.682, 2.277], [1.594, 6.443, 2.277], [-3.188, 5.522, 2.917], [-1.594, 8.284, 2.917], [-1.594, 2.761, 2.917], [0.0, 5.522, 2.917], [1.594, 8.284, 2.917], [0.0, 0.0, 2.917], [1.594, 2.761, 2.917], [3.188, 5.522, 2.917], [-3.195, 5.518, 4.876], [-1.594, 8.281, 4.881], [-1.594, 2.763, 4.88], [0.007, 5.518, 4.876], [1.598, 8.28, 4.878], [0.002, 0.006, 4.875], [1.59, 2.758, 4.878], [3.187, 5.528, 4.875], [-4.783, 6.443, 5.519], [3.182, 3.687, 5.486], [-3.187, 3.681, 5.513], [-1.594, 6.428, 5.486], [0.007, 9.21, 5.486], [4.783, 6.445, 5.507], [-0.001, 3.681, 5.513], [1.595, 6.443, 5.519], [-1.594, 6.4, 7.437], [3.171, 3.699, 7.44], [0.018, 9.221, 7.44], [4.783, 6.433, 7.47], [0.004, 3.684, 7.477], [-3.192, 3.684, 7.477], [-4.798, 6.446, 7.494], [1.611, 6.446, 7.494], [-1.594, 8.262, 7.944], [1.594, 2.772, 8.097], [1.596, 8.295, 8.097], [-1.594, 2.758, 8.102], [6.362, 5.522, 8.121], [3.204, 5.521, 8.121], [0.007, 5.521, 8.114], [-3.195, 5.521, 8.114], [-1.594, 8.253, 9.827], [-1.594, 2.729, 10.04], [1.654, 2.8, 10.067], [1.536, 8.322, 10.067], [0.081, 5.561, 10.082], [-3.268, 5.561, 10.083], [3.23, 5.465, 10.126], [-0.041, 10.987, 10.125], [-0.085, 9.145, 10.67], [3.275, 3.623, 10.671], [1.646, 6.463, 10.719], [-4.833, 6.463, 10.72], [-1.594, 6.457, 10.739], [-0.006, 3.68, 10.81], [-3.181, 3.68, 10.81], [4.783, 6.481, 10.894], [-1.592, 4.689, 12.193], [-1.592, 8.323, 12.416], [2.874, 7.358, 12.42], [0.312, 1.835, 12.419], [-1.595, 2.723, 14.757], [0.522, 8.13, 14.775], [2.675, 2.617, 14.786], [0.654, 4.89, 14.958], [-3.837, 4.893, 14.949], [4.782, 4.919, 15.066], [0.535, 1.844, 16.868], [-1.589, 7.307, 16.832], [2.656, 7.368, 16.859], [0.523, 9.612, 16.935], [-1.591, 4.149, 16.9], [2.67, 4.086, 16.958], [0.53, 8.042, 18.961], [-1.594, 2.488, 18.945], [2.669, 2.476, 18.972], [0.535, 4.805, 18.99], [4.787, 4.804, 18.977], [-3.718, 4.807, 18.957], [0.531, 1.767, 21.003], [-1.6, 7.239, 20.989], [2.672, 7.244, 20.977], [0.537, 9.577, 21.003], [-1.623, 4.054, 21.012], [2.693, 4.046, 21.024]]}}, {"contact_face": "(001)", "contact_strains_percent": [1.8, -6.2], "area_angstrom2": 70.4, "formula": "Ca22Ga72Ge17N72", "electron_barrier_eV": 1.59, "hole_barrier_eV": 1.57, "interface_energy_J_per_m2": 1.16, "rough_electron_barrier_at_the_opposite_face_eV": 0.49, "k_mesh": [6, 2, 1], "largest_force_eV_per_angstrom": 0.211, "relaxation_settled": true, "thickest_mixed_layer_angstrom": 0.0, "contact_atoms": 39, "contact_atoms_over_3.6_angstrom_from_the_semiconductors": 30, "structure_from_the_learned_potential": {"lattice_angstrom": [[4.783, 2.761, 0.0], [-6.377, 11.045, 0.0], [-0.497, 3.88, 38.436]], "species": ["Ca", "Ca", "Ge", "Ge", "Ca", "Ge", "Ge", "Ca", "Ca", "Ca", "Ge", "Ga", "N", "Ga", "Ga", "Ga", "N", "N", "N", "N", "Ga", "Ga", "N", "Ga", "Ga", "N", "N", "Ga", "N", "Ga", "N", "Ga", "Ga", "Ga", "N", "N", "Ga", "N", "Ga", "N", "N", "N", "Ga", "Ga", "Ga", "Ga", "Ga", "Ga", "Ga", "Ga", "Ga", "N", "N", "N", "N", "N", "N", "N", "N", "Ga", "Ga", "Ga", "Ga", "Ga", "Ga", "Ga", "Ga", "N", "N", "N", "N", "N", "N", "N", "N", "Ga", "Ga", "Ga", "Ga", "Ga", "Ga", "Ga", "Ga", "N", "N", "N", "N", "N", "N", "N", "N", "Ga", "Ga", "Ga", "Ga", "Ga", "Ga", "Ga", "Ga", "N", "N", "N", "N", "N", "N", "N", "N", "Ga", "Ga", "Ga", "Ga", "Ga", "Ga", "Ga", "Ga", "N", "N", "N", "N", "N", "N", "N", "N", "Ga", "Ga", "Ga", "Ga", "Ga", "Ga", "Ga", "Ga", "N", "N", "N", "N", "N", "N", "N", "N", "Ga", "Ga", "Ga", "Ga", "Ga", "Ga", "Ga", "Ga", "N", "N", "N", "N", "N", "N", "N", "N", "Ca", "Ca", "Ca", "Ca", "Ge", "Ge", "Ge", "Ca", "Ca", "Ca", "Ge", "Ge", "Ge", "Ca", "Ca", "Ca", "Ge", "Ge", "Ge", "Ca", "Ca", "Ca", "Ge", "Ge", "Ge", "Ca", "Ca", "Ca"], "cartesian_positions_angstrom": [[2.747, 5.874, -15.421], [-1.102, 8.664, -15.382], [-4.18, 8.295, -15.3], [3.233, 2.688, -15.377], [-4.817, 11.357, -15.324], [-0.34, 5.685, -15.181], [4.157, 3.876, -13.24], [-1.649, 11.889, -13.351], [1.005, 3.638, -13.449], [-2.553, 6.372, -13.279], [-3.34, 9.363, -12.963], [3.335, 5.467, -11.262], [-1.534, 6.532, -11.174], [-1.54, 8.446, -10.998], [0.031, 0.112, -10.867], [-4.607, 8.396, -10.831], [0.236, 3.711, -11.226], [-1.508, 12.03, -10.262], [1.854, 6.528, -10.605], [0.063, 9.284, -10.278], [0.099, 5.584, -10.71], [-2.975, 5.662, -10.283], [-4.716, 12.005, -10.124], [-3.137, 11.024, -10.783], [1.699, 2.827, -10.491], [3.276, 3.802, -10.077], [-3.052, 9.226, -10.012], [1.782, 6.38, -8.489], [0.092, 5.502, -8.815], [0.039, 9.225, -8.214], [-3.027, 5.533, -8.096], [3.286, 3.745, -8.117], [-3.087, 9.176, -8.093], [-4.727, 11.986, -8.115], [-3.115, 11.059, -7.523], [1.632, 2.829, -7.522], [-1.267, 6.305, -7.705], [0.053, 11.041, -7.538], [0.037, 3.929, -7.712], [-1.469, 8.234, -7.485], [3.229, 5.58, -7.514], [4.842, 2.769, -7.517], [-1.531, 11.989, -8.198], [-4.768, 8.306, -5.551], [-3.157, 11.061, -5.536], [-3.195, 5.504, -5.342], [-1.588, 8.305, -5.505], [-1.62, 2.756, -5.509], [-0.065, 5.482, -5.586], [0.022, -0.002, -5.527], [1.612, 2.75, -5.492], [-1.57, 11.968, -4.899], [-4.761, 11.957, -4.905], [0.009, 9.216, -4.919], [-3.178, 9.217, -4.912], [1.555, 6.427, -4.914], [-1.631, 6.463, -4.858], [3.199, 3.68, -4.906], [-0.008, 3.642, -4.865], [-1.594, 11.965, -2.917], [-4.783, 11.965, -2.917], [0.0, 9.204, -2.917], [-3.188, 9.204, -2.917], [1.594, 6.443, -2.917], [-1.594, 6.443, -2.917], [3.188, 3.682, -2.917], [0.0, 3.682, -2.917], [-4.783, 8.284, -2.277], [-3.188, 11.045, -2.277], [-3.188, 5.522, -2.277], [-1.594, 8.284, -2.277], [-1.594, 2.761, -2.277], [0.0, 5.522, -2.277], [0.0, 0.0, -2.277], [1.594, 2.761, -2.277], [-4.783, 8.284, -0.32], [-3.188, 11.045, -0.32], [-3.188, 5.522, -0.32], [-1.594, 8.284, -0.32], [-1.594, 2.761, -0.32], [0.0, 5.522, -0.32], [0.0, 0.0, -0.32], [1.594, 2.761, -0.32], [-1.594, 11.965, 0.32], [-4.783, 11.965, 0.32], [0.0, 9.204, 0.32], [-3.188, 9.204, 0.32], [1.594, 6.443, 0.32], [-1.594, 6.443, 0.32], [3.188, 3.682, 0.32], [0.0, 3.682, 0.32], [-1.594, 11.965, 2.277], [-4.783, 11.965, 2.277], [0.0, 9.204, 2.277], [-3.188, 9.204, 2.277], [1.594, 6.443, 2.277], [-1.594, 6.443, 2.277], [3.188, 3.682, 2.277], [0.0, 3.682, 2.277], [-4.783, 8.284, 2.917], [-3.188, 11.045, 2.917], [-3.188, 5.522, 2.917], [-1.594, 8.284, 2.917], [-1.594, 2.761, 2.917], [0.0, 5.522, 2.917], [0.0, 0.0, 2.917], [1.594, 2.761, 2.917], [-4.783, 8.283, 4.866], [-3.191, 11.046, 4.876], [-3.189, 5.53, 4.875], [-1.591, 8.289, 4.873], [-1.589, 2.763, 4.876], [0.004, 5.524, 4.87], [-0.003, 0.001, 4.869], [1.595, 2.766, 4.869], [-1.592, 11.966, 5.494], [-4.791, 11.974, 5.497], [0.0, 9.207, 5.516], [-3.191, 9.198, 5.5], [1.596, 6.447, 5.507], [-1.586, 6.444, 5.505], [3.186, 3.684, 5.512], [0.003, 3.687, 5.518], [1.604, 6.457, 7.454], [-1.574, 6.455, 7.454], [1.57, 0.936, 7.45], [-1.577, 11.959, 7.449], [0.017, 3.682, 7.476], [3.188, 3.669, 7.471], [-3.214, 9.184, 7.457], [-0.011, 9.23, 7.481], [-3.203, 11.049, 8.006], [-3.172, 5.54, 8.076], [-1.594, 2.768, 8.086], [-1.597, 13.794, 8.09], [-1.602, 8.282, 8.091], [0.018, 5.528, 8.117], [1.596, 2.765, 8.132], [-0.012, 11.05, 8.139], [-3.243, 11.057, 9.908], [-3.18, 5.619, 9.998], [3.182, 5.479, 10.014], [0.089, 5.529, 10.054], [-1.654, 8.34, 10.042], [-1.597, 13.711, 10.054], [1.665, 2.759, 10.12], [-0.028, 11.059, 10.193], [-0.008, 9.187, 10.693], [-3.208, 9.253, 10.705], [3.239, 3.697, 10.734], [-4.794, 11.928, 10.735], [1.608, 6.518, 10.769], [-1.681, 11.912, 10.75], [0.011, 3.65, 10.798], [-1.539, 6.467, 10.813], [-1.563, 4.571, 12.168], [0.071, 1.6, 12.334], [-0.066, 7.698, 12.363], [-2.838, 10.704, 12.504], [1.901, 1.242, 14.805], [-0.966, 9.484, 14.816], [-1.914, 4.011, 14.921], [1.208, 4.248, 14.871], [-2.734, 7.055, 14.936], [-1.431, 12.56, 15.034], [-1.079, 5.131, 17.01], [2.655, 2.373, 16.982], [-0.059, 10.611, 16.984], [0.555, 7.55, 16.859], [-0.43, 2.036, 16.862], [-3.134, 10.313, 16.89], [-2.017, 3.876, 19.02], [-4.67, 12.149, 19.014], [-0.97, 9.388, 19.024], [1.118, 4.224, 18.994], [-1.549, 12.501, 19.019], [-2.625, 6.979, 18.986], [-1.072, 5.116, 21.043], [2.621, 2.354, 21.046], [-0.026, 10.647, 21.044], [0.562, 7.569, 21.043], [-0.493, 2.013, 21.024], [-3.113, 10.285, 21.079]]}, "structure_relaxed_in_r2scan": {"lattice_angstrom": [[4.783, 2.761, 0.0], [-6.377, 11.045, 0.0], [-0.281, 3.868, 38.451]], "species": ["Ca", "Ca", "Ge", "Ge", "Ca", "Ge", "Ge", "Ca", "Ca", "Ca", "Ge", "Ga", "N", "Ga", "Ga", "Ga", "N", "N", "N", "N", "Ga", "Ga", "N", "Ga", "Ga", "N", "N", "Ga", "N", "Ga", "N", "Ga", "Ga", "Ga", "N", "N", "Ga", "N", "Ga", "N", "N", "N", "Ga", "Ga", "Ga", "Ga", "Ga", "Ga", "Ga", "Ga", "Ga", "N", "N", "N", "N", "N", "N", "N", "N", "Ga", "Ga", "Ga", "Ga", "Ga", "Ga", "Ga", "Ga", "N", "N", "N", "N", "N", "N", "N", "N", "Ga", "Ga", "Ga", "Ga", "Ga", "Ga", "Ga", "Ga", "N", "N", "N", "N", "N", "N", "N", "N", "Ga", "Ga", "Ga", "Ga", "Ga", "Ga", "Ga", "Ga", "N", "N", "N", "N", "N", "N", "N", "N", "Ga", "Ga", "Ga", "Ga", "Ga", "Ga", "Ga", "Ga", "N", "N", "N", "N", "N", "N", "N", "N", "Ga", "Ga", "Ga", "Ga", "Ga", "Ga", "Ga", "Ga", "N", "N", "N", "N", "N", "N", "N", "N", "Ga", "Ga", "Ga", "Ga", "Ga", "Ga", "Ga", "Ga", "N", "N", "N", "N", "N", "N", "N", "N", "Ca", "Ca", "Ca", "Ca", "Ge", "Ge", "Ge", "Ca", "Ca", "Ca", "Ge", "Ge", "Ge", "Ca", "Ca", "Ca", "Ge", "Ge", "Ge", "Ca", "Ca", "Ca", "Ge", "Ge", "Ge", "Ca", "Ca", "Ca"], "cartesian_positions_angstrom": [[2.23, 5.93, -15.29], [-1.312, 8.637, -15.459], [-4.383, 8.226, -15.316], [2.987, 2.726, -15.171], [-5.013, 11.302, -15.273], [-0.689, 5.513, -15.416], [3.384, 3.673, -12.777], [-1.725, 11.813, -13.22], [0.374, 3.656, -13.304], [-1.967, 6.562, -13.07], [-3.389, 9.327, -12.88], [3.161, 5.484, -10.608], [-1.642, 6.462, -10.162], [-1.651, 8.35, -10.542], [-0.025, 0.064, -10.704], [-4.674, 8.293, -10.727], [0.024, 3.624, -10.131], [-1.579, 11.974, -10.191], [1.561, 6.376, -10.075], [-0.02, 9.233, -10.077], [-0.033, 5.512, -11.014], [-3.317, 5.382, -10.948], [-4.765, 11.959, -10.09], [-3.215, 10.963, -10.716], [1.702, 2.771, -10.626], [3.221, 3.68, -9.894], [-3.212, 9.228, -9.874], [1.57, 6.433, -8.14], [-0.021, 5.513, -7.502], [0.008, 9.205, -8.109], [-3.19, 5.514, -7.487], [3.2, 3.69, -7.984], [-3.19, 9.206, -7.975], [-4.774, 11.967, -8.093], [-3.174, 11.076, -7.455], [1.582, 2.756, -7.456], [-1.608, 6.428, -8.196], [-0.023, 11.039, -7.446], [0.002, 3.684, -8.138], [-1.578, 8.26, -7.463], [3.188, 5.547, -7.457], [4.81, 2.743, -7.459], [-1.582, 11.963, -8.136], [-4.792, 8.275, -5.491], [-3.182, 11.058, -5.493], [-3.185, 5.521, -5.532], [-1.582, 8.266, -5.508], [-1.598, 2.78, -5.503], [-0.008, 5.524, -5.535], [0.011, -0.008, -5.495], [1.582, 2.763, -5.496], [-1.591, 11.967, -4.863], [-4.78, 11.968, -4.87], [0.005, 9.197, -4.876], [-3.184, 9.204, -4.887], [1.584, 6.445, -4.883], [-1.596, 6.433, -4.877], [3.192, 3.684, -4.887], [-0.002, 3.69, -4.873], [-1.594, 11.965, -2.917], [-4.783, 11.965, -2.917], [0.0, 9.204, -2.917], [-3.188, 9.204, -2.917], [1.594, 6.443, -2.917], [-1.594, 6.443, -2.917], [3.188, 3.682, -2.917], [0.0, 3.682, -2.917], [-4.783, 8.284, -2.277], [-3.188, 11.045, -2.277], [-3.188, 5.522, -2.277], [-1.594, 8.284, -2.277], [-1.594, 2.761, -2.277], [0.0, 5.522, -2.277], [0.0, 0.0, -2.277], [1.594, 2.761, -2.277], [-4.783, 8.284, -0.32], [-3.188, 11.045, -0.32], [-3.188, 5.522, -0.32], [-1.594, 8.284, -0.32], [-1.594, 2.761, -0.32], [0.0, 5.522, -0.32], [0.0, 0.0, -0.32], [1.594, 2.761, -0.32], [-1.594, 11.965, 0.32], [-4.783, 11.965, 0.32], [0.0, 9.204, 0.32], [-3.188, 9.204, 0.32], [1.594, 6.443, 0.32], [-1.594, 6.443, 0.32], [3.188, 3.682, 0.32], [0.0, 3.682, 0.32], [-1.594, 11.965, 2.277], [-4.783, 11.965, 2.277], [0.0, 9.204, 2.277], [-3.188, 9.204, 2.277], [1.594, 6.443, 2.277], [-1.594, 6.443, 2.277], [3.188, 3.682, 2.277], [0.0, 3.682, 2.277], [-4.783, 8.284, 2.917], [-3.188, 11.045, 2.917], [-3.188, 5.522, 2.917], [-1.594, 8.284, 2.917], [-1.594, 2.761, 2.917], [0.0, 5.522, 2.917], [0.0, 0.0, 2.917], [1.594, 2.761, 2.917], [-4.782, 8.281, 4.87], [-3.19, 11.045, 4.88], [-3.188, 5.528, 4.878], [-1.59, 8.287, 4.876], [-1.589, 2.762, 4.88], [0.005, 5.521, 4.873], [-0.002, 0.0, 4.873], [1.596, 2.766, 4.873], [-1.589, 11.966, 5.491], [-4.789, 11.975, 5.495], [0.002, 9.206, 5.514], [-3.189, 9.198, 5.496], [1.598, 6.446, 5.505], [-1.584, 6.442, 5.503], [3.188, 3.684, 5.513], [0.005, 3.686, 5.519], [1.607, 6.456, 7.456], [-1.571, 6.453, 7.456], [1.573, 0.936, 7.452], [-1.572, 11.96, 7.451], [0.021, 3.681, 7.483], [3.192, 3.669, 7.478], [-3.212, 9.182, 7.458], [-0.008, 9.23, 7.484], [-3.2, 11.049, 7.998], [-3.168, 5.538, 8.074], [-1.591, 2.769, 8.086], [-1.592, 13.795, 8.089], [-1.6, 8.28, 8.084], [0.022, 5.527, 8.117], [1.601, 2.763, 8.136], [-0.008, 11.048, 8.135], [-3.235, 11.056, 9.901], [-3.179, 5.621, 10.001], [3.182, 5.478, 10.021], [0.092, 5.53, 10.061], [-1.654, 8.338, 10.04], [-1.592, 13.709, 10.062], [1.675, 2.757, 10.132], [-0.03, 11.06, 10.202], [-0.007, 9.186, 10.689], [-3.205, 9.255, 10.7], [3.246, 3.698, 10.738], [-4.783, 11.924, 10.753], [1.612, 6.524, 10.776], [-1.682, 11.911, 10.746], [0.011, 3.65, 10.803], [-1.533, 6.463, 10.809], [-1.562, 4.583, 12.18], [0.076, 1.633, 12.328], [-0.074, 7.712, 12.368], [-2.885, 10.729, 12.498], [1.854, 1.249, 14.82], [-0.979, 9.517, 14.774], [-1.922, 4.034, 14.939], [1.17, 4.258, 14.952], [-2.766, 7.075, 14.995], [-1.496, 12.581, 15.071], [-1.171, 5.127, 17.087], [2.576, 2.373, 17.008], [-0.144, 10.596, 16.976], [0.497, 7.523, 16.883], [-0.491, 2.023, 16.923], [-3.199, 10.287, 16.904], [-2.071, 3.82, 19.106], [-4.72, 12.134, 19.042], [-1.034, 9.334, 18.972], [1.031, 4.195, 19.074], [-1.627, 12.48, 19.04], [-2.71, 6.931, 19.047], [-1.189, 5.098, 21.172], [2.548, 2.342, 21.085], [-0.15, 10.583, 20.977], [0.485, 7.493, 21.105], [-0.529, 1.974, 21.126], [-3.22, 10.233, 21.072]]}}, {"contact_face": "(110)", "contact_strains_percent": [6.1, -5.7], "area_angstrom2": 70.4, "formula": "Ca21Ga72Ge18N72", "electron_barrier_eV": 0.42, "hole_barrier_eV": 2.73, "interface_energy_J_per_m2": 1.53, "rough_electron_barrier_at_the_opposite_face_eV": 0.73, "depth_of_the_deepest_atom_whose_bonding_differs_from_the_bulks_angstrom": 5.5, "k_mesh": [6, 2, 1], "largest_force_eV_per_angstrom": 0.021, "relaxation_settled": true, "thickest_mixed_layer_angstrom": 0.0, "contact_atoms": 39, "contact_atoms_over_3.6_angstrom_from_the_semiconductors": 27, "structure_from_the_learned_potential": {"lattice_angstrom": [[4.783, 2.761, 0.0], [-6.377, 11.045, 0.0], [2.652, -0.197, 37.854]], "species": ["Ca", "Ca", "Ca", "Ge", "Ge", "Ge", "Ge", "Ge", "Ge", "Ca", "Ca", "Ca", "Ga", "Ga", "Ga", "N", "N", "N", "N", "Ga", "N", "N", "Ga", "Ga", "N", "N", "Ga", "Ga", "Ga", "Ga", "N", "N", "Ga", "Ga", "N", "N", "N", "Ga", "N", "N", "N", "Ga", "Ga", "Ga", "Ga", "Ga", "Ga", "Ga", "Ga", "Ga", "Ga", "Ga", "N", "N", "N", "N", "N", "N", "N", "N", "Ga", "Ga", "Ga", "Ga", "Ga", "Ga", "Ga", "Ga", "N", "N", "N", "N", "N", "N", "N", "N", "Ga", "Ga", "Ga", "Ga", "Ga", "Ga", "Ga", "Ga", "N", "N", "N", "N", "N", "N", "N", "N", "Ga", "Ga", "Ga", "Ga", "Ga", "Ga", "Ga", "Ga", "N", "N", "N", "N", "N", "N", "N", "N", "Ga", "Ga", "Ga", "Ga", "Ga", "Ga", "Ga", "Ga", "N", "N", "N", "N", "N", "N", "N", "N", "Ga", "Ga", "Ga", "Ga", "Ga", "Ga", "Ga", "Ga", "N", "N", "N", "N", "N", "N", "N", "N", "Ga", "Ga", "Ga", "Ga", "Ga", "Ga", "Ga", "Ga", "N", "N", "N", "N", "N", "N", "N", "N", "Ca", "Ca", "Ca", "Ca", "Ca", "Ca", "Ge", "Ge", "Ge", "Ge", "Ge", "Ge", "Ca", "Ca", "Ca", "Ca", "Ca", "Ca", "Ge", "Ge", "Ge", "Ge", "Ge", "Ge", "Ca", "Ca", "Ca"], "cartesian_positions_angstrom": [[-2.028, 11.614, -16.27], [2.222, 4.257, -16.203], [0.062, 7.9, -16.18], [-4.404, 10.238, -15.107], [-0.141, 2.891, -15.001], [-2.377, 6.488, -14.955], [4.539, 3.121, -14.259], [0.118, 10.604, -14.179], [2.424, 6.59, -14.069], [2.193, 1.7, -13.471], [-2.159, 9.024, -13.316], [-0.169, 5.542, -13.119], [4.875, 3.282, -11.482], [0.137, 11.53, -11.41], [3.221, 6.107, -11.344], [1.738, 1.525, -11.291], [-1.391, 7.022, -11.209], [-2.986, 9.774, -11.318], [0.079, 4.355, -11.084], [1.784, 8.849, -10.89], [-1.354, 12.535, -10.667], [3.393, 4.288, -10.646], [-3.138, 11.564, -10.63], [1.628, 3.311, -10.647], [0.225, 9.792, -10.47], [1.775, 7.024, -10.335], [-1.549, 8.834, -10.469], [0.024, 6.102, -10.286], [-1.391, 12.502, -8.582], [3.412, 4.166, -8.592], [-3.176, 11.647, -8.711], [1.629, 3.325, -8.693], [0.144, 9.762, -8.421], [1.77, 6.954, -8.325], [-1.625, 8.881, -8.584], [-0.012, 6.043, -8.245], [0.078, 0.427, -7.697], [-4.6, 12.618, -7.804], [-3.155, 5.959, -7.59], [-4.73, 8.742, -7.634], [-1.499, 3.148, -7.649], [-3.081, 9.946, -7.766], [0.065, 4.149, -8.117], [-1.542, 7.197, -7.632], [-4.814, 8.384, -5.596], [-3.153, 10.966, -5.519], [-3.243, 5.628, -5.593], [-1.58, 8.246, -5.485], [-1.572, 2.801, -5.628], [0.026, 5.514, -5.238], [0.001, 0.064, -5.629], [1.713, 2.63, -5.579], [-1.62, 12.032, -4.933], [-4.771, 11.88, -4.82], [-0.021, 9.275, -4.914], [-3.184, 9.118, -4.815], [1.605, 6.502, -4.99], [-1.597, 6.348, -4.821], [3.194, 3.747, -4.944], [0.06, 3.648, -4.961], [-1.594, 11.965, -2.917], [-4.783, 11.965, -2.917], [0.0, 9.204, -2.917], [-3.188, 9.204, -2.917], [1.594, 6.443, -2.917], [-1.594, 6.443, -2.917], [3.188, 3.682, -2.917], [0.0, 3.682, -2.917], [-4.783, 8.284, -2.277], [-3.188, 11.045, -2.277], [-3.188, 5.522, -2.277], [-1.594, 8.284, -2.277], [-1.594, 2.761, -2.277], [0.0, 5.522, -2.277], [0.0, 0.0, -2.277], [1.594, 2.761, -2.277], [-4.783, 8.284, -0.32], [-3.188, 11.045, -0.32], [-3.188, 5.522, -0.32], [-1.594, 8.284, -0.32], [-1.594, 2.761, -0.32], [0.0, 5.522, -0.32], [0.0, 0.0, -0.32], [1.594, 2.761, -0.32], [-1.594, 11.965, 0.32], [-4.783, 11.965, 0.32], [0.0, 9.204, 0.32], [-3.188, 9.204, 0.32], [1.594, 6.443, 0.32], [-1.594, 6.443, 0.32], [3.188, 3.682, 0.32], [0.0, 3.682, 0.32], [-1.594, 11.965, 2.277], [-4.783, 11.965, 2.277], [0.0, 9.204, 2.277], [-3.188, 9.204, 2.277], [1.594, 6.443, 2.277], [-1.594, 6.443, 2.277], [3.188, 3.682, 2.277], [0.0, 3.682, 2.277], [-4.783, 8.284, 2.917], [-3.188, 11.045, 2.917], [-3.188, 5.522, 2.917], [-1.594, 8.284, 2.917], [-1.594, 2.761, 2.917], [0.0, 5.522, 2.917], [0.0, 0.0, 2.917], [1.594, 2.761, 2.917], [-4.779, 8.289, 4.876], [-3.182, 11.046, 4.872], [-3.191, 5.535, 4.863], [-1.592, 8.293, 4.872], [-1.596, 2.763, 4.86], [-0.009, 5.53, 4.859], [0.007, -0.005, 4.862], [1.594, 2.754, 4.858], [-1.59, 11.966, 5.533], [-4.779, 11.958, 5.517], [0.0, 9.211, 5.533], [-3.186, 9.208, 5.532], [1.586, 6.453, 5.484], [-1.601, 6.453, 5.518], [3.191, 3.674, 5.484], [0.002, 3.686, 5.483], [3.188, 3.659, 7.415], [1.57, 6.461, 7.416], [0.003, 3.688, 7.418], [-4.78, 11.958, 7.465], [-1.603, 6.455, 7.466], [-3.174, 9.217, 7.483], [-1.585, 11.971, 7.484], [0.006, 9.215, 7.485], [3.17, 5.516, 7.988], [1.59, 2.759, 8.068], [-0.007, 5.527, 8.07], [4.778, 2.77, 8.127], [1.596, 8.282, 8.129], [-4.767, 8.297, 8.144], [-1.587, 8.294, 8.147], [-3.18, 11.052, 8.146], [3.125, 5.49, 9.875], [1.546, 2.783, 10.004], [-0.009, 5.478, 10.006], [4.732, 2.831, 10.072], [1.626, 8.215, 10.075], [-4.74, 8.316, 10.077], [-1.538, 8.279, 10.088], [-3.171, 11.105, 10.087], [-0.058, 3.653, 10.63], [3.13, 3.718, 10.75], [1.593, 6.383, 10.753], [1.606, 0.963, 10.793], [-1.555, 6.442, 10.796], [-1.566, 11.988, 10.828], [0.029, 9.227, 10.83], [-3.158, 9.227, 10.889], [-3.13, 7.026, 12.453], [-5.059, 10.362, 12.454], [-1.253, 2.98, 12.457], [-1.639, 10.11, 12.549], [0.191, 6.412, 12.731], [2.444, 2.504, 12.731], [-0.147, 1.109, 14.564], [-2.316, 4.865, 14.566], [-4.448, 8.489, 14.668], [-2.095, 12.278, 14.912], [0.006, 8.635, 14.916], [2.138, 4.931, 14.946], [-2.258, 7.3, 16.366], [-4.381, 10.98, 16.36], [-0.155, 3.607, 16.337], [-0.774, 10.604, 17.404], [3.476, 3.253, 17.35], [1.352, 6.923, 17.354], [-3.114, 9.253, 18.707], [1.13, 1.911, 18.709], [-0.984, 5.567, 18.719], [-3.335, 6.649, 19.276], [-5.471, 10.369, 19.256], [-1.223, 2.995, 19.292], [-0.896, 8.051, 20.58], [-3.032, 11.785, 20.546], [1.22, 4.404, 20.609]]}, "structure_relaxed_in_r2scan": {"lattice_angstrom": [[4.783, 2.761, 0.0], [-6.377, 11.045, 0.0], [2.788, -0.063, 37.958]], "species": ["Ca", "Ca", "Ca", "Ge", "Ge", "Ge", "Ge", "Ge", "Ge", "Ca", "Ca", "Ca", "Ga", "Ga", "Ga", "N", "N", "N", "N", "Ga", "N", "N", "Ga", "Ga", "N", "N", "Ga", "Ga", "Ga", "Ga", "N", "N", "Ga", "Ga", "N", "N", "N", "Ga", "N", "N", "N", "Ga", "Ga", "Ga", "Ga", "Ga", "Ga", "Ga", "Ga", "Ga", "Ga", "Ga", "N", "N", "N", "N", "N", "N", "N", "N", "Ga", "Ga", "Ga", "Ga", "Ga", "Ga", "Ga", "Ga", "N", "N", "N", "N", "N", "N", "N", "N", "Ga", "Ga", "Ga", "Ga", "Ga", "Ga", "Ga", "Ga", "N", "N", "N", "N", "N", "N", "N", "N", "Ga", "Ga", "Ga", "Ga", "Ga", "Ga", "Ga", "Ga", "N", "N", "N", "N", "N", "N", "N", "N", "Ga", "Ga", "Ga", "Ga", "Ga", "Ga", "Ga", "Ga", "N", "N", "N", "N", "N", "N", "N", "N", "Ga", "Ga", "Ga", "Ga", "Ga", "Ga", "Ga", "Ga", "N", "N", "N", "N", "N", "N", "N", "N", "Ga", "Ga", "Ga", "Ga", "Ga", "Ga", "Ga", "Ga", "N", "N", "N", "N", "N", "N", "N", "N", "Ca", "Ca", "Ca", "Ca", "Ca", "Ca", "Ge", "Ge", "Ge", "Ge", "Ge", "Ge", "Ca", "Ca", "Ca", "Ca", "Ca", "Ca", "Ge", "Ge", "Ge", "Ge", "Ge", "Ge", "Ca", "Ca", "Ca"], "cartesian_positions_angstrom": [[-2.06, 11.528, -16.305], [2.192, 4.185, -16.235], [0.002, 7.816, -16.237], [-4.422, 10.169, -15.174], [-0.147, 2.83, -15.07], [-2.423, 6.39, -15.006], [4.535, 3.07, -14.297], [0.105, 10.498, -14.231], [2.393, 6.542, -14.116], [2.205, 1.623, -13.528], [-2.175, 8.917, -13.317], [-0.188, 5.496, -13.168], [4.873, 3.312, -11.474], [0.148, 11.581, -11.351], [3.206, 6.139, -11.352], [1.734, 1.564, -11.358], [-1.391, 7.085, -11.284], [-2.986, 9.827, -11.381], [0.065, 4.397, -11.118], [1.798, 8.908, -10.888], [-1.36, 12.57, -10.657], [3.388, 4.319, -10.657], [-3.151, 11.61, -10.653], [1.622, 3.344, -10.698], [0.235, 9.837, -10.456], [1.772, 7.079, -10.345], [-1.55, 8.896, -10.499], [0.018, 6.157, -10.34], [-1.439, 12.507, -8.556], [3.365, 4.172, -8.592], [-3.225, 11.668, -8.746], [1.586, 3.341, -8.757], [0.104, 9.773, -8.406], [1.735, 6.977, -8.338], [-1.665, 8.899, -8.625], [-0.044, 6.06, -8.312], [0.04, 0.447, -7.696], [-4.635, 12.654, -7.82], [-3.185, 5.975, -7.582], [-4.768, 8.756, -7.626], [-1.535, 3.168, -7.653], [-3.102, 9.982, -7.762], [0.019, 4.163, -8.198], [-1.556, 7.228, -7.644], [-4.814, 8.4, -5.591], [-3.137, 10.952, -5.542], [-3.253, 5.644, -5.596], [-1.579, 8.251, -5.504], [-1.576, 2.808, -5.626], [0.015, 5.516, -5.22], [0.006, 0.077, -5.62], [1.722, 2.624, -5.605], [-1.615, 12.04, -4.903], [-4.76, 11.88, -4.811], [-0.025, 9.279, -4.889], [-3.179, 9.109, -4.795], [1.598, 6.505, -4.974], [-1.607, 6.344, -4.803], [3.197, 3.757, -4.918], [0.054, 3.652, -4.943], [-1.594, 11.965, -2.917], [-4.783, 11.965, -2.917], [0.0, 9.204, -2.917], [-3.188, 9.204, -2.917], [1.594, 6.443, -2.917], [-1.594, 6.443, -2.917], [3.188, 3.682, -2.917], [0.0, 3.682, -2.917], [-4.783, 8.284, -2.277], [-3.188, 11.045, -2.277], [-3.188, 5.522, -2.277], [-1.594, 8.284, -2.277], [-1.594, 2.761, -2.277], [0.0, 5.522, -2.277], [0.0, 0.0, -2.277], [1.594, 2.761, -2.277], [-4.783, 8.284, -0.32], [-3.188, 11.045, -0.32], [-3.188, 5.522, -0.32], [-1.594, 8.284, -0.32], [-1.594, 2.761, -0.32], [0.0, 5.522, -0.32], [0.0, 0.0, -0.32], [1.594, 2.761, -0.32], [-1.594, 11.965, 0.32], [-4.783, 11.965, 0.32], [0.0, 9.204, 0.32], [-3.188, 9.204, 0.32], [1.594, 6.443, 0.32], [-1.594, 6.443, 0.32], [3.188, 3.682, 0.32], [0.0, 3.682, 0.32], [-1.594, 11.965, 2.277], [-4.783, 11.965, 2.277], [0.0, 9.204, 2.277], [-3.188, 9.204, 2.277], [1.594, 6.443, 2.277], [-1.594, 6.443, 2.277], [3.188, 3.682, 2.277], [0.0, 3.682, 2.277], [-4.783, 8.284, 2.917], [-3.188, 11.045, 2.917], [-3.188, 5.522, 2.917], [-1.594, 8.284, 2.917], [-1.594, 2.761, 2.917], [0.0, 5.522, 2.917], [0.0, 0.0, 2.917], [1.594, 2.761, 2.917], [-4.78, 8.286, 4.878], [-3.184, 11.043, 4.874], [-3.194, 5.532, 4.867], [-1.594, 8.289, 4.875], [-1.599, 2.759, 4.863], [-0.01, 5.526, 4.863], [0.006, -0.009, 4.866], [1.593, 2.751, 4.862], [-1.591, 11.963, 5.53], [-4.78, 11.957, 5.514], [-0.001, 9.209, 5.53], [-3.186, 9.206, 5.53], [1.586, 6.45, 5.484], [-1.601, 6.45, 5.515], [3.191, 3.672, 5.484], [0.0, 3.682, 5.481], [3.186, 3.656, 7.424], [1.57, 6.454, 7.424], [-0.0, 3.682, 7.423], [-4.78, 11.953, 7.47], [-1.604, 6.452, 7.471], [-3.175, 9.212, 7.489], [-1.585, 11.967, 7.491], [0.006, 9.212, 7.492], [3.17, 5.512, 7.991], [1.587, 2.755, 8.061], [-0.009, 5.52, 8.062], [4.777, 2.766, 8.119], [1.595, 8.277, 8.12], [-4.767, 8.293, 8.138], [-1.588, 8.29, 8.138], [-3.18, 11.048, 8.138], [3.122, 5.484, 9.891], [1.538, 2.776, 10.01], [-0.015, 5.467, 10.012], [4.731, 2.822, 10.08], [1.621, 8.21, 10.081], [-4.742, 8.308, 10.093], [-1.544, 8.272, 10.099], [-3.174, 11.096, 10.099], [-0.064, 3.645, 10.639], [3.125, 3.707, 10.736], [1.585, 6.376, 10.737], [1.602, 0.952, 10.783], [-1.563, 6.435, 10.784], [-1.565, 11.984, 10.814], [0.03, 9.221, 10.815], [-3.156, 9.223, 10.874], [-3.146, 6.992, 12.485], [-5.088, 10.353, 12.485], [-1.271, 2.956, 12.489], [-1.66, 10.091, 12.573], [0.183, 6.379, 12.739], [2.419, 2.501, 12.74], [-0.19, 1.074, 14.56], [-2.359, 4.83, 14.564], [-4.487, 8.46, 14.648], [-2.117, 12.265, 14.924], [-0.008, 8.61, 14.926], [2.124, 4.916, 14.961], [-2.266, 7.292, 16.377], [-4.389, 10.97, 16.374], [-0.16, 3.596, 16.354], [-0.75, 10.615, 17.435], [3.503, 3.258, 17.399], [1.374, 6.937, 17.401], [-3.099, 9.259, 18.701], [1.153, 1.914, 18.71], [-0.956, 5.582, 18.72], [-3.292, 6.672, 19.31], [-5.417, 10.39, 19.307], [-1.17, 3.028, 19.337], [-0.854, 8.086, 20.623], [-2.974, 11.811, 20.587], [1.283, 4.423, 20.644]]}}, {"contact_face": "(111)", "contact_strains_percent": [5.6, -1.8], "area_angstrom2": 70.4, "formula": "Ca21Ga72Ge17N72", "electron_barrier_eV": 1.46, "hole_barrier_eV": 1.7, "interface_energy_J_per_m2": 1.7, "rough_electron_barrier_at_the_opposite_face_eV": 0.37, "depth_of_the_deepest_atom_whose_bonding_differs_from_the_bulks_angstrom": 5.5, "k_mesh": [4, 2, 1], "largest_force_eV_per_angstrom": 0.124, "relaxation_settled": true, "thickest_mixed_layer_angstrom": 0.0, "contact_atoms": 38, "contact_atoms_over_3.6_angstrom_from_the_semiconductors": 24, "structure_from_the_learned_potential": {"lattice_angstrom": [[-3.188, 5.523, 0.0], [-7.971, -8.284, 0.0], [-3.225, -4.97, 38.081]], "species": ["Ca", "Ca", "Ge", "Ge", "Ge", "Ge", "Ca", "Ca", "Ge", "Ca", "Ca", "Ga", "N", "N", "Ga", "Ga", "N", "N", "N", "Ga", "Ga", "Ga", "N", "N", "Ga", "Ga", "N", "Ga", "N", "Ga", "Ga", "N", "N", "N", "Ga", "N", "Ga", "N", "N", "Ga", "Ga", "N", "Ga", "Ga", "Ga", "Ga", "Ga", "Ga", "Ga", "Ga", "Ga", "N", "N", "N", "N", "N", "N", "N", "N", "Ga", "Ga", "Ga", "Ga", "Ga", "Ga", "Ga", "Ga", "N", "N", "N", "N", "N", "N", "N", "N", "Ga", "Ga", "Ga", "Ga", "Ga", "Ga", "Ga", "Ga", "N", "N", "N", "N", "N", "N", "N", "N", "Ga", "Ga", "Ga", "Ga", "Ga", "Ga", "Ga", "Ga", "N", "N", "N", "N", "N", "N", "N", "N", "Ga", "Ga", "Ga", "Ga", "Ga", "Ga", "Ga", "Ga", "N", "N", "N", "N", "N", "N", "N", "N", "Ga", "Ga", "Ga", "Ga", "Ga", "Ga", "Ga", "Ga", "N", "N", "N", "N", "N", "N", "N", "N", "Ga", "Ga", "Ga", "Ga", "Ga", "Ga", "Ga", "Ga", "N", "N", "N", "N", "N", "N", "N", "N", "Ca", "Ca", "Ca", "Ca", "Ca", "Ge", "Ge", "Ge", "Ge", "Ca", "Ca", "Ca", "Ca", "Ge", "Ge", "Ge", "Ge", "Ca", "Ca", "Ca", "Ca", "Ge", "Ge", "Ge", "Ge", "Ca", "Ca"], "cartesian_positions_angstrom": [[-7.056, -1.97, -16.079], [-3.142, 2.198, -16.081], [-6.07, -5.081, -15.894], [-2.064, -0.755, -15.828], [-5.474, 2.826, -14.09], [-6.288, -6.706, -13.746], [-8.306, -4.387, -13.6], [-4.417, -0.208, -13.747], [-6.97, -1.723, -13.135], [-4.734, -4.171, -13.467], [-0.628, -0.366, -13.157], [-4.591, 2.577, -11.594], [-2.901, 3.631, -11.406], [-4.531, 0.634, -11.486], [-6.19, -5.754, -11.102], [-7.667, -2.78, -10.948], [-1.308, 0.703, -11.205], [-4.572, -4.8, -10.353], [-7.701, -4.676, -10.572], [-1.462, 2.567, -10.688], [-6.188, -0.247, -11.067], [-2.976, -0.152, -10.675], [-2.839, -2.159, -10.471], [-9.312, -1.971, -10.266], [-3.008, 5.277, -10.349], [-4.556, -2.903, -10.661], [-6.097, -1.937, -10.083], [-7.781, -4.702, -8.483], [-1.451, 2.563, -8.765], [-2.903, -2.042, -8.414], [-9.374, -1.922, -8.287], [-3.085, -0.12, -8.765], [-3.085, 5.317, -8.202], [-6.206, -0.092, -7.51], [-6.184, -1.931, -8.146], [-4.555, -2.86, -7.611], [-1.56, 0.785, -8.032], [-6.26, -5.606, -7.638], [-7.835, -2.91, -7.624], [-4.416, 0.717, -7.663], [-2.802, 3.424, -7.687], [-4.608, 2.666, -7.494], [-4.588, -4.726, -8.23], [-7.919, -2.838, -5.612], [-6.369, -0.042, -5.508], [-4.825, 2.782, -5.5], [-6.364, -5.53, -5.616], [-4.716, -2.784, -5.583], [-3.191, 0.067, -5.554], [-9.611, -5.481, -5.579], [-0.012, 0.03, -5.238], [-9.52, -1.863, -4.978], [-4.782, -4.628, -4.93], [-3.199, -1.796, -4.902], [-7.959, -4.644, -4.921], [-6.351, -1.895, -4.94], [-4.823, 0.951, -4.845], [-3.248, 3.715, -4.833], [-1.592, 0.967, -4.841], [-9.565, -1.841, -2.917], [-4.783, -4.602, -2.917], [-3.188, -1.841, -2.917], [-7.971, -4.602, -2.917], [-6.377, -1.841, -2.917], [-4.783, 0.92, -2.917], [-3.188, 3.682, -2.917], [-1.594, 0.92, -2.917], [-7.971, -2.761, -2.277], [-6.377, 0.0, -2.277], [-4.783, 2.761, -2.277], [-6.377, -5.522, -2.277], [-4.783, -2.761, -2.277], [-3.188, 0.0, -2.277], [-9.565, -5.522, -2.277], [0.0, 0.0, -2.277], [-7.971, -2.761, -0.32], [-6.377, 0.0, -0.32], [-4.783, 2.761, -0.32], [-6.377, -5.522, -0.32], [-4.783, -2.761, -0.32], [-3.188, 0.0, -0.32], [-9.565, -5.522, -0.32], [0.0, 0.0, -0.32], [-9.565, -1.841, 0.32], [-4.783, -4.602, 0.32], [-3.188, -1.841, 0.32], [-7.971, -4.602, 0.32], [-6.377, -1.841, 0.32], [-4.783, 0.92, 0.32], [-3.188, 3.682, 0.32], [-1.594, 0.92, 0.32], [-9.565, -1.841, 2.277], [-4.783, -4.602, 2.277], [-3.188, -1.841, 2.277], [-7.971, -4.602, 2.277], [-6.377, -1.841, 2.277], [-4.783, 0.92, 2.277], [-3.188, 3.682, 2.277], [-1.594, 0.92, 2.277], [-7.971, -2.761, 2.917], [-6.377, 0.0, 2.917], [-4.783, 2.761, 2.917], [-6.377, -5.522, 2.917], [-4.783, -2.761, 2.917], [-3.188, 0.0, 2.917], [-9.565, -5.522, 2.917], [0.0, 0.0, 2.917], [-7.973, -2.76, 4.878], [-6.38, -0.0, 4.865], [-4.777, 2.764, 4.87], [-6.378, -5.518, 4.87], [-4.785, -2.758, 4.868], [-3.184, 0.005, 4.867], [-9.559, -5.521, 4.872], [-0.002, 0.005, 4.87], [-9.573, -1.836, 5.502], [-4.781, -4.6, 5.506], [-3.187, -1.837, 5.495], [-7.971, -4.604, 5.515], [-6.376, -1.836, 5.508], [-4.784, 0.918, 5.498], [-3.181, 3.686, 5.508], [-1.596, 0.923, 5.524], [-4.794, 0.912, 7.441], [-3.189, -1.838, 7.437], [-9.579, -1.826, 7.454], [-4.779, -4.6, 7.459], [-3.163, 3.689, 7.459], [-6.38, -1.833, 7.466], [-1.597, 0.928, 7.486], [-7.966, -4.604, 7.477], [-7.99, -2.751, 8.045], [-4.771, 2.761, 8.037], [-4.773, -2.757, 8.082], [-3.202, -0.002, 8.099], [-6.362, -5.517, 8.105], [-6.378, 0.012, 8.118], [-0.008, -0.001, 8.124], [-1.592, 2.76, 8.145], [-4.768, 2.744, 9.943], [-8.015, -2.724, 9.984], [-3.263, -0.024, 10.03], [-4.771, -2.718, 10.028], [-6.392, -0.048, 10.086], [-6.354, -5.513, 10.072], [-11.137, -2.757, 10.077], [-9.486, -5.47, 10.122], [-6.398, -1.87, 10.639], [-7.91, -4.538, 10.676], [-3.132, -1.879, 10.714], [-9.572, -1.826, 10.724], [-4.791, 0.97, 10.771], [-3.227, 3.655, 10.8], [-1.626, 0.885, 10.811], [-4.784, -4.553, 10.835], [-1.704, -0.931, 12.307], [-6.535, -3.435, 12.348], [-3.006, 1.857, 12.393], [-6.427, 1.585, 12.437], [-9.936, -1.687, 13.011], [-4.65, -0.991, 13.707], [-8.774, -4.936, 13.801], [-4.73, -2.851, 15.308], [-0.864, 1.339, 15.311], [-6.915, -0.258, 15.632], [-2.979, 3.965, 15.709], [-3.408, 0.013, 16.233], [-7.375, -4.096, 16.24], [-9.564, -1.602, 16.43], [-5.543, 2.455, 16.406], [-9.785, -3.45, 18.313], [-5.805, 0.654, 18.332], [-4.754, -2.383, 18.459], [-8.752, -6.513, 18.44], [-4.476, 3.416, 19.154], [-8.455, -0.678, 19.152], [-7.393, -3.724, 19.329], [-3.405, 0.356, 19.346], [-7.685, -5.55, 21.162], [-3.766, -1.387, 21.309], [-5.848, 1.09, 21.418], [-9.81, -3.038, 21.349]]}, "structure_relaxed_in_r2scan": {"lattice_angstrom": [[-3.188, 5.523, 0.0], [-7.971, -8.284, 0.0], [-3.253, -4.736, 38.073]], "species": ["Ca", "Ca", "Ge", "Ge", "Ge", "Ge", "Ca", "Ca", "Ge", "Ca", "Ca", "Ga", "N", "N", "Ga", "Ga", "N", "N", "N", "Ga", "Ga", "Ga", "N", "N", "Ga", "Ga", "N", "Ga", "N", "Ga", "Ga", "N", "N", "N", "Ga", "N", "Ga", "N", "N", "Ga", "Ga", "N", "Ga", "Ga", "Ga", "Ga", "Ga", "Ga", "Ga", "Ga", "Ga", "N", "N", "N", "N", "N", "N", "N", "N", "Ga", "Ga", "Ga", "Ga", "Ga", "Ga", "Ga", "Ga", "N", "N", "N", "N", "N", "N", "N", "N", "Ga", "Ga", "Ga", "Ga", "Ga", "Ga", "Ga", "Ga", "N", "N", "N", "N", "N", "N", "N", "N", "Ga", "Ga", "Ga", "Ga", "Ga", "Ga", "Ga", "Ga", "N", "N", "N", "N", "N", "N", "N", "N", "Ga", "Ga", "Ga", "Ga", "Ga", "Ga", "Ga", "Ga", "N", "N", "N", "N", "N", "N", "N", "N", "Ga", "Ga", "Ga", "Ga", "Ga", "Ga", "Ga", "Ga", "N", "N", "N", "N", "N", "N", "N", "N", "Ga", "Ga", "Ga", "Ga", "Ga", "Ga", "Ga", "Ga", "N", "N", "N", "N", "N", "N", "N", "N", "Ca", "Ca", "Ca", "Ca", "Ca", "Ge", "Ge", "Ge", "Ge", "Ca", "Ca", "Ca", "Ca", "Ge", "Ge", "Ge", "Ge", "Ca", "Ca", "Ca", "Ca", "Ge", "Ge", "Ge", "Ge", "Ca", "Ca"], "cartesian_positions_angstrom": [[-7.033, -2.14, -16.031], [-3.023, 1.958, -16.076], [-6.021, -5.262, -15.885], [-2.002, -0.954, -15.841], [-5.24, 2.647, -14.136], [-6.272, -6.781, -13.772], [-8.291, -4.522, -13.427], [-4.321, -0.462, -13.666], [-6.835, -1.927, -13.087], [-4.571, -4.325, -13.504], [-0.585, -0.433, -13.149], [-4.564, 2.52, -11.582], [-2.858, 3.584, -11.4], [-4.505, 0.576, -11.506], [-6.143, -5.754, -11.069], [-7.62, -2.789, -10.899], [-1.28, 0.64, -11.201], [-4.539, -4.808, -10.343], [-7.698, -4.71, -10.554], [-1.443, 2.497, -10.663], [-6.158, -0.281, -10.994], [-2.957, -0.243, -10.693], [-2.809, -2.235, -10.49], [-9.296, -1.997, -10.265], [-2.969, 5.229, -10.358], [-4.59, -2.879, -11.043], [-6.054, -1.971, -10.043], [-7.777, -4.735, -8.474], [-1.444, 2.499, -8.734], [-2.924, -2.112, -8.492], [-9.348, -1.936, -8.298], [-3.107, -0.16, -8.794], [-3.059, 5.283, -8.245], [-6.204, -0.113, -7.501], [-6.15, -1.956, -8.153], [-4.54, -2.894, -7.586], [-1.546, 0.69, -8.146], [-6.246, -5.626, -7.633], [-7.825, -2.934, -7.609], [-4.404, 0.689, -7.658], [-2.782, 3.409, -7.655], [-4.607, 2.652, -7.502], [-4.569, -4.729, -8.298], [-7.911, -2.844, -5.614], [-6.362, -0.043, -5.52], [-4.827, 2.771, -5.516], [-6.354, -5.535, -5.62], [-4.705, -2.799, -5.592], [-3.201, 0.057, -5.576], [-9.614, -5.432, -5.578], [-0.014, 0.027, -5.222], [-9.517, -1.868, -4.961], [-4.778, -4.637, -4.913], [-3.198, -1.806, -4.883], [-7.941, -4.64, -4.895], [-6.344, -1.898, -4.928], [-4.833, 0.951, -4.822], [-3.272, 3.723, -4.8], [-1.59, 0.991, -4.861], [-9.565, -1.841, -2.917], [-4.783, -4.602, -2.917], [-3.188, -1.841, -2.917], [-7.971, -4.602, -2.917], [-6.377, -1.841, -2.917], [-4.783, 0.92, -2.917], [-3.188, 3.682, -2.917], [-1.594, 0.92, -2.917], [-7.971, -2.761, -2.277], [-6.377, 0.0, -2.277], [-4.783, 2.761, -2.277], [-6.377, -5.522, -2.277], [-4.783, -2.761, -2.277], [-3.188, 0.0, -2.277], [-9.565, -5.522, -2.277], [0.0, 0.0, -2.277], [-7.971, -2.761, -0.32], [-6.377, 0.0, -0.32], [-4.783, 2.761, -0.32], [-6.377, -5.522, -0.32], [-4.783, -2.761, -0.32], [-3.188, 0.0, -0.32], [-9.565, -5.522, -0.32], [0.0, 0.0, -0.32], [-9.565, -1.841, 0.32], [-4.783, -4.602, 0.32], [-3.188, -1.841, 0.32], [-7.971, -4.602, 0.32], [-6.377, -1.841, 0.32], [-4.783, 0.92, 0.32], [-3.188, 3.682, 0.32], [-1.594, 0.92, 0.32], [-9.565, -1.841, 2.277], [-4.783, -4.602, 2.277], [-3.188, -1.841, 2.277], [-7.971, -4.602, 2.277], [-6.377, -1.841, 2.277], [-4.783, 0.92, 2.277], [-3.188, 3.682, 2.277], [-1.594, 0.92, 2.277], [-7.971, -2.761, 2.917], [-6.377, 0.0, 2.917], [-4.783, 2.761, 2.917], [-6.377, -5.522, 2.917], [-4.783, -2.761, 2.917], [-3.188, 0.0, 2.917], [-9.565, -5.522, 2.917], [0.0, 0.0, 2.917], [-7.976, -2.763, 4.883], [-6.382, -0.003, 4.869], [-4.78, 2.761, 4.874], [-6.381, -5.52, 4.874], [-4.787, -2.762, 4.873], [-3.188, 0.002, 4.872], [-9.562, -5.524, 4.876], [-0.006, 0.001, 4.874], [-9.577, -1.838, 5.497], [-4.783, -4.603, 5.503], [-3.189, -1.84, 5.494], [-7.974, -4.607, 5.513], [-6.377, -1.839, 5.506], [-4.787, 0.916, 5.496], [-3.183, 3.683, 5.506], [-1.599, 0.92, 5.523], [-4.797, 0.91, 7.445], [-3.191, -1.844, 7.443], [-9.582, -1.828, 7.453], [-4.782, -4.604, 7.463], [-3.168, 3.685, 7.463], [-6.381, -1.836, 7.47], [-1.601, 0.924, 7.49], [-7.966, -4.606, 7.483], [-7.991, -2.75, 8.033], [-4.773, 2.758, 8.037], [-4.775, -2.762, 8.08], [-3.206, -0.007, 8.095], [-6.364, -5.521, 8.1], [-6.38, 0.009, 8.116], [-0.009, -0.003, 8.117], [-1.594, 2.758, 8.137], [-4.777, 2.737, 9.957], [-8.022, -2.727, 9.98], [-3.272, -0.033, 10.034], [-4.777, -2.728, 10.038], [-6.398, -0.054, 10.092], [-6.368, -5.525, 10.082], [-11.142, -2.758, 10.079], [-9.49, -5.472, 10.116], [-6.404, -1.875, 10.64], [-7.92, -4.536, 10.657], [-3.14, -1.887, 10.714], [-9.578, -1.834, 10.728], [-4.799, 0.96, 10.776], [-3.229, 3.657, 10.795], [-1.64, 0.88, 10.792], [-4.789, -4.561, 10.834], [-1.73, -0.933, 12.319], [-6.547, -3.464, 12.339], [-3.0, 1.881, 12.379], [-6.435, 1.534, 12.479], [-9.872, -1.784, 13.029], [-4.669, -1.0, 13.685], [-8.686, -5.083, 13.8], [-4.683, -2.813, 15.396], [-0.755, 1.277, 15.425], [-6.867, -0.307, 15.677], [-2.877, 3.903, 15.724], [-3.326, -0.036, 16.221], [-7.302, -4.155, 16.244], [-9.516, -1.637, 16.456], [-5.491, 2.405, 16.364], [-9.72, -3.456, 18.324], [-5.747, 0.696, 18.347], [-4.728, -2.374, 18.523], [-8.702, -6.517, 18.498], [-4.416, 3.432, 19.166], [-8.414, -0.668, 19.174], [-7.363, -3.718, 19.342], [-3.374, 0.354, 19.328], [-7.65, -5.528, 21.194], [-3.717, -1.301, 21.332], [-5.826, 1.145, 21.478], [-9.75, -2.999, 21.353]]}}], "notes_on_the_results": {"notes": ["the search could add or remove atoms at the chemical potentials given, as if from a reservoir, and the interface energy includes what that gained; had the two crystals been their only source, with pure elements left over, the same cells would give 1.76 J/m², or less if those elements reacted in turn"]}, "run_times": ["structure search with the learned potential PET-MAD, 4 runs (182 to 184 atoms): 689 to 863 s each on 16 vCPUs (AMD EPYC, Intel Xeon).", "r²SCAN relaxation in our DFT code, 4 runs (182 to 184 atoms): 412 to 1,037 s each on 16 vCPUs (AMD EPYC).", "r²SCAN single point in our DFT code (184 atoms): 873 s on 16 vCPUs (AMD EPYC).", "r²SCAN single point in our DFT code, 3 runs (182 to 183 atoms): 139 to 294 s each on 16 vCPUs (AMD EPYC)."]}